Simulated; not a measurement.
{"formula": "CrCo5Ga4", "space_group": "P4/mmm", "property": "plasma frequency and Fermi velocity", "method": {"name": "r²SCAN", "program": "The DFT code and BoltzTraP2 26.3.1", "known_error": "In our tests on 28 metals, its plasma frequencies missed the measured ones by 13% in the median and were mostly too high, most of all in the magnets Fe and FeSn, at 1.7 and 2.6 times the measured."}, "notes": ["BoltzTraP2 interpolated the bands from 180 irreducible k-points. The sums over the Fermi surface are at 300 K, without spin–orbit coupling. The plasma frequency is Drude's, unscreened. All electrons are taken to have one mean free path λ, which isn't calculated. Correlations that make electrons heavier are left out.", "These are the figures of the magnetic order that is given, and can change much with that order.", "The remaining notes are on the crystal's structure and ground state.", "r²SCAN puts the magnetic metals Cr, Fe and Co too low in energy beside many of their compounds, so one that has been made can seem unstable, most of all where that element is among its competing phases.", "r²SCAN can give a metal moments that are too large, or that the real one lacks, and can choose the wrong order."], "caution": "The crystal's structure or ground state is in some doubt; see the notes after the results.", "values": {"plasma_frequency_eV": 3.29, "rms_fermi_velocity_1e5_m_per_s": 3.51, "resistivity_times_mean_free_path_1e-16_ohm_m2": 18.8, "lowest_plasma_frequency_eV": 2.47, "highest_plasma_frequency_eV": 3.63, "resistivity_times_mean_free_path_along_best_axis_1e-16_ohm_m2": 15.8, "resistivity_times_mean_free_path_along_worst_axis_1e-16_ohm_m2": 30.4, "spin_polarisation_of_current_percent": 4}, "structure": {"cell": {"a": 2.849, "c": 14.284}, "sites": [["Cr", "1a", 0, 0, 0], ["Co", "1d", 0.5, 0.5, 0.5], ["Co", "2h", 0.5, 0.5, 0.0983], ["Co", "2h", 0.5, 0.5, 0.3012], ["Ga", "2g", 0, 0, 0.1975], ["Ga", "2g", 0, 0, 0.4005]], "relaxed_in": "r²SCAN", "starting_structure": "a calculated one from the Alexandria database"}, "ground_state": {"method": "r²SCAN", "program": "dft", "energy_above_hull_meV_per_atom": 30, "magnetic_order": "ferromagnetic", "kind_of_order_is_decided_in_this_method": false}, "notes_on_the_results": {"notes": ["The plasma frequency is 3.63 eV in the ab plane and 2.47 along c, with a root mean square of 3.29.", "The resistivity times λ is 15.8 × 10⁻¹⁶ Ω m² in the ab plane and 30.4 along c, with a harmonic mean of 18.8.", "The mean plasma frequency is 2.38 eV for the majority spin and 2.28 eV for the minority spin, which add in squares. In these sums the two spins have 0.31 and 0.08 states per eV and atom, with root-mean-square velocities of 2.85 and 5.32 × 10⁵ m/s. With one relaxation time, the current's spin polarisation is 4%, in favour of the majority spin.", "The remaining notes are on the crystal's structure and ground state.", "The magnetic order is undecided, since the lowest states are too close to rank with confidence."]}, "run_times": {"this_property": ["r²SCAN single point with band energies, 3 runs (10 atoms, 800 k-points, spin-polarised): from 17 s (bands at 84 k-points) to 29 s (bands at 320 k-points) on 16 vCPUs (AMD EPYC), summing to 68 s.", "BoltzTraP2, band interpolation and Boltzmann transport, 2 runs (10 atoms, 18 bands): 7 s (84 irreducible k-points) and 7 s (180 irreducible k-points) on 4 vCPUs (AMD EPYC).", "Together these used 19 vCPU-minutes."]}}